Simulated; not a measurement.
{"material": "amorphous SiO₂/largely crystalline HfO₂ with an oxide layer of 75% Ge and 25% Pr", "family": "dipole layers between amorphous silica and largely crystalline hafnia", "design": {"dopant": "Ge", "codopant": "Pr", "share": 25}, "added_cations_1e14_per_cm2": {"Ge": 5.44, "Pr": 1.81}, "method": "Learned potentials made this structure. NEP89 quenched the two films, and PET-MAD relaxed them, and then, with every mass set to 25 u, melted the middle of the stack at 5000 K, held it at 3200 K for 4.5 ps, cooled it to 1400 K in 9 ps and then to 100 K, and relaxed it. r²SCAN in our DFT code at 500 eV (PAW, Γ point, dipole correction) then relaxed it for up to 12 steps, towards 0.12 eV/Å. Atoms tagged 0 stayed where the potentials put them, and those tagged 2 moved as one body. The undoped stacks' and crystalline oxides' values were calculated beforehand in our DFT code, with the same PAW files. A threshold shift is the vacuum step of a blank, which is the same stack with a layer of HfO₂, less this stack's. The learned potential is poor for open 4f shells, so it melted La in place of Pr, and only the DFT relaxation tells the two apart. There Pr is trivalent, with its 4f electrons held in the core, so their levels are left out of the gap.", "check_against_measurements": "This method missed its check: for six elements, differences between mean shifts were 0.32 V off, where 0.25 was allowed and predicting no change gives 0.44. That supports a large change's direction, and not its size. The other quantities are unchecked. No measured shift was compared for Ge. No measured shift was compared for Pr.", "limits": "There is no silicon channel, gate metal or fixed charge, and the layer was put at the interface by hand. The potentials have no explicit long-range electrostatics. PET-MAD's energies favour large dipoles more than r²SCAN's do, so it probably exaggerates differences between layers. The slab's free faces can set its gap. The melt's height is fixed by an assumed volume for each oxide, which the added thickness mostly repeats.", "note": "This is one small glass. Its step scatters from glass to glass by 0.6 to 1.2 V, depending on the layer, so only the mean of many is a prediction. A state's shares are as our DFT code divides it among the atoms, and another division would give other shares.", "caution": "Some of these results are doubtful; see the notes after them.", "zero_of_the_shifts": "The blank only adds HfO₂ to HfO₂, which should shift nothing, yet its vacuum step lies 0.26 ± 0.05 V from that of the stack with no layer, for an unknown cause. So the zero of these shifts is unsure by about that much, and those from the blank were mostly more negative than the measured ones. This layer's mean shift is negative from the blank and positive from the stack with no layer, so the calculation doesn't show which way it moves a threshold.", "threshold_shift_of_all_cells_V": {"mean": -0.194, "standard_error": 0.071, "cells": 126, "mean_from_the_stack_with_no_layer": 0.079}, "left_out_of_the_mean_because": "the gap was under 0.2 eV", "r2SCAN": {"vacuum_step_hafnia_less_silica_eV": -4.021, "slab_gap_eV": 0.059, "highest_filled_state_shares": {"O": 0.93, "Si": 0.07, "Hf": 0.0, "Ge": 0.0, "Pr": 0.0}, "lowest_empty_state_shares": {"O": 0.4, "Si": 0.0, "Hf": 0.6, "Ge": 0.0, "Pr": 0.0}, "threshold_shift_V": 2.394, "largest_force_left_eV_per_angstrom": 0.05, "dopants": {"Ge": {"effective_coordination_number": 4.1, "oxygen_bond_angstrom": 1.769, "share_of_its_oxygens_on_Si": 0.39, "share_of_its_oxygens_on_Hf": 0.43}, "Pr": {"effective_coordination_number": 5.83, "oxygen_bond_angstrom": 2.411, "share_of_its_oxygens_on_Si": 0.18, "share_of_its_oxygens_on_Hf": 0.64}}, "Si_O_Si_bridges": 41, "oxygens_on_one_Si": 14, "O_O_bonds": 0}, "structure_from_the_learned_potentials": {"cell_angstrom": [10.5, 10.5, 29.0], "elements": "O O O Si O Si Si Si O O O O O O Si O Si Si O O O O O O Si O Si O O Si Si Si O Si O O O Si Si O O O O O O O O Si O O O Si O Si O O O O O O Si O Si O Si O Si O Si O Si O O O O O O O Hf O O O O O O Hf Hf Hf O Hf O Hf O O Hf O O O O O O O O O O Hf O O Hf O O O O Hf O Hf Hf O O O O Hf O Hf O O Hf O O O Hf Hf O O Hf Hf Hf Hf O Hf Hf O O Hf O O O Ge Ge O O O Ge O O Ge O Ge O Pr O O Pr O O O Ge", "tags": "10100011111111100111100011000101010111110011101110101110000000100111000011211211212212221111122212121121122211221111222221211221111121222221222111111111111111111111111", "positions_angstrom": [[3.215, 0.474, 13.331], [4.009, 0.845, 5.615], [10.376, 2.218, 12.654], [4.506, 9.771, 5.73], [3.148, 3.468, 6.082], [2.521, 4.906, 6.679], [3.959, 4.787, 9.472], [9.081, 2.936, 9.139], [5.88, 10.425, 15.317], [10.291, 10.342, 11.439], [3.292, 2.807, 18.682], [10.289, 2.337, 10.05], [0.6, 0.248, 14.191], [7.605, 10.225, 11.867], [5.036, 3.68, 13.069], [4.399, 2.02, 7.975], [7.486, 9.611, 5.921], [4.338, 2.5, 9.5], [0.68, 4.469, 16.292], [4.504, 1.432, 10.706], [7.865, 6.693, 13.75], [7.993, 0.663, 5.78], [10.472, 0.589, 6.165], [8.596, 8.468, 5.507], [7.48, 4.51, 11.088], [6.97, 5.646, 10.082], [9.773, 7.464, 6.063], [3.448, 8.718, 5.019], [9.188, 4.302, 8.192], [0.218, 1.832, 14.174], [3.411, 1.947, 6.678], [7.243, 9.276, 10.674], [0.634, 7.739, 5.174], [9.176, 6.315, 12.912], [2.069, 1.305, 7.336], [1.855, 1.304, 11.15], [1.633, 8.909, 12.649], [0.25, 1.405, 11.28], [0.307, 8.795, 11.665], [9.839, 7.697, 12.369], [2.666, 6.396, 5.971], [0.243, 10.16, 8.56], [8.584, 8.816, 9.715], [3.014, 3.475, 9.852], [4.64, 6.848, 15.971], [9.349, 5.873, 5.99], [5.31, 3.82, 9.446], [1.987, 9.984, 13.807], [0.569, 8.19, 10.171], [8.902, 1.745, 8.058], [6.312, 4.087, 12.18], [9.834, 4.478, 6.704], [4.37, 6.053, 10.41], [0.537, 5.756, 15.279], [8.774, 5.163, 11.833], [1.863, 9.152, 6.859], [10.144, 7.732, 7.64], [6.03, 9.548, 5.148], [9.42, 3.087, 5.899], [0.948, 4.583, 6.853], [9.185, 1.55, 6.458], [3.348, 5.159, 8.036], [5.845, 6.782, 10.145], [7.209, 9.273, 7.484], [2.166, 7.961, 5.745], [4.858, 4.917, 14.149], [10.051, 8.716, 8.989], [8.683, 6.414, 18.563], [1.078, 0.036, 7.22], [4.611, 9.432, 7.328], [5.838, 8.989, 8.282], [5.655, 7.423, 8.671], [2.45, 9.337, 15.266], [6.32, 7.812, 20.097], [1.716, 4.316, 23.929], [6.582, 2.766, 15.845], [3.301, 7.915, 20.157], [4.154, 0.807, 23.979], [4.471, 1.002, 18.647], [3.522, 5.639, 18.983], [1.751, 2.569, 21.972], [0.648, 5.987, 18.411], [1.714, 0.816, 23.925], [6.967, 7.81, 23.93], [8.497, 4.361, 16.555], [5.592, 4.31, 22.456], [0.344, 4.312, 22.453], [8.26, 6.059, 23.553], [5.837, 4.308, 20.278], [7.312, 2.572, 19.849], [6.046, 10.018, 18.15], [1.878, 6.228, 19.926], [5.922, 2.528, 18.4], [4.157, 4.309, 23.98], [5.592, 0.808, 22.457], [9.405, 0.812, 23.981], [3.099, 0.766, 20.142], [1.753, 9.56, 21.971], [9.477, 2.183, 15.144], [9.408, 4.311, 23.979], [1.002, 4.322, 20.402], [8.472, 4.242, 19.842], [9.723, 2.564, 22.163], [3.618, 4.302, 16.52], [10.25, 5.528, 13.897], [8.258, 9.558, 23.555], [9.728, 9.564, 22.166], [4.475, 2.558, 22.166], [7.196, 9.707, 19.89], [0.694, 2.993, 18.259], [7.002, 6.061, 21.97], [9.726, 6.061, 22.16], [0.614, 7.916, 20.293], [2.041, 2.87, 16.628], [8.771, 2.453, 18.062], [9.75, 0.569, 18.305], [8.257, 2.561, 23.556], [4.477, 9.558, 22.163], [7.003, 9.555, 21.972], [6.967, 4.313, 23.926], [1.716, 7.809, 23.923], [1.725, 2.414, 19.901], [1.753, 6.057, 21.967], [10.124, 7.746, 17.909], [1.673, 8.341, 18.002], [4.477, 6.058, 22.163], [0.341, 0.814, 22.456], [5.813, 0.787, 20.321], [3.393, 9.889, 18.007], [6.112, 5.727, 18.084], [2.133, 9.423, 19.88], [9.774, 4.508, 18.131], [9.408, 7.809, 23.976], [8.38, 0.883, 19.959], [0.344, 7.81, 22.451], [5.595, 7.808, 22.456], [3.008, 6.058, 23.552], [3.007, 2.56, 23.554], [4.157, 7.808, 23.98], [7.204, 5.92, 19.801], [3.008, 9.557, 23.554], [7.0, 2.559, 21.973], [6.964, 0.809, 23.926], [4.764, 4.264, 18.348], [7.921, 3.22, 10.226], [6.09, 9.847, 9.62], [1.578, 2.515, 14.77], [8.244, 2.554, 16.308], [5.34, 1.591, 15.325], [4.023, 1.641, 16.488], [8.874, 9.232, 18.86], [3.57, 3.354, 12.443], [3.674, 5.601, 15.287], [10.188, 6.886, 16.103], [5.296, 2.2, 13.72], [6.969, 9.854, 16.544], [8.192, 0.574, 16.752], [1.761, 9.757, 16.817], [0.523, 0.714, 20.044], [7.069, 6.082, 15.605], [10.412, 9.599, 16.948], [7.204, 8.178, 16.616], [4.613, 7.781, 18.084], [2.092, 6.132, 14.859], [1.405, 0.946, 17.317], [6.422, 7.889, 11.165], [3.312, 1.643, 11.992]]}, "structure_after_r2SCAN": {"cell_angstrom": [10.5, 10.5, 29.0], "elements": "O O O Si O Si Si Si O O O O O O Si O Si Si O O O O O O Si O Si O O Si Si Si O Si O O O Si Si O O O O O O O O Si O O O Si O Si O O O O O O Si O Si O Si O Si O Si O Si O O O O O O O Hf O O O O O O Hf Hf Hf O Hf O Hf O O Hf O O O O O O O O O O Hf O O Hf O O O O Hf O Hf Hf O O O O Hf O Hf O O Hf O O O Hf Hf O O Hf Hf Hf Hf O Hf Hf O O Hf O O O Ge Ge O O O Ge O O Ge O Ge O Pr O O Pr O O O Ge", "tags": "10100011111111100111100011000101010111110011101110101110000000100111000011211211212212221111122212121121122211221111222221211221111121222221222111111111111111111111111", "positions_angstrom": [[3.444, 0.541, 13.267], [4.009, 0.845, 5.615], [10.557, 2.248, 12.646], [4.506, 9.771, 5.73], [3.148, 3.468, 6.082], [2.521, 4.906, 6.679], [4.047, 4.825, 9.437], [9.137, 2.928, 9.125], [6.172, 10.457, 15.304], [10.466, 10.371, 11.445], [3.692, 2.864, 18.669], [10.374, 2.345, 10.025], [0.875, 0.274, 14.182], [7.649, 10.258, 11.878], [5.267, 3.72, 13.032], [4.399, 2.02, 7.975], [7.486, 9.611, 5.921], [4.471, 2.557, 9.465], [0.972, 4.498, 16.214], [4.701, 1.516, 10.69], [8.132, 6.669, 13.694], [7.993, 0.663, 5.78], [10.472, 0.589, 6.165], [8.596, 8.468, 5.507], [7.651, 4.588, 11.03], [7.092, 5.708, 10.046], [9.773, 7.464, 6.063], [3.448, 8.718, 5.019], [9.188, 4.302, 8.192], [0.488, 1.848, 14.128], [3.411, 1.947, 6.678], [7.28, 9.324, 10.711], [0.634, 7.739, 5.174], [9.43, 6.319, 12.833], [2.069, 1.305, 7.336], [2.003, 1.371, 11.141], [1.858, 8.955, 12.569], [0.388, 1.432, 11.244], [0.49, 8.83, 11.617], [10.099, 7.718, 12.396], [2.666, 6.396, 5.971], [0.243, 10.16, 8.56], [8.622, 8.807, 9.738], [3.164, 3.512, 9.922], [4.901, 6.875, 15.979], [9.349, 5.873, 5.99], [5.416, 3.885, 9.31], [2.248, 10.018, 13.716], [0.65, 8.203, 10.128], [8.902, 1.745, 8.058], [6.505, 4.197, 12.152], [9.834, 4.478, 6.704], [4.47, 6.04, 10.43], [0.823, 5.763, 15.161], [8.993, 5.209, 11.732], [1.863, 9.152, 6.859], [10.144, 7.732, 7.64], [6.03, 9.548, 5.148], [9.42, 3.087, 5.899], [0.948, 4.583, 6.853], [9.185, 1.55, 6.458], [3.348, 5.159, 8.036], [5.923, 6.81, 10.142], [7.209, 9.273, 7.484], [2.166, 7.961, 5.745], [5.146, 4.943, 14.163], [10.06, 8.715, 8.985], [9.07, 6.47, 18.496], [1.078, 0.036, 7.22], [4.611, 9.432, 7.328], [5.838, 8.989, 8.282], [5.655, 7.423, 8.671], [2.76, 9.37, 15.176], [6.736, 7.859, 20.063], [2.203, 4.371, 23.872], [6.877, 2.8, 15.8], [3.714, 7.991, 20.088], [4.642, 0.862, 23.922], [4.855, 1.045, 18.577], [3.942, 5.721, 18.928], [2.238, 2.624, 21.915], [1.025, 6.041, 18.354], [2.202, 0.871, 23.868], [7.455, 7.865, 23.873], [8.762, 4.448, 16.471], [6.08, 4.365, 22.399], [0.832, 4.367, 22.396], [8.748, 6.114, 23.496], [6.25, 4.353, 20.229], [7.711, 2.629, 19.766], [6.41, 10.039, 18.126], [2.279, 6.275, 19.847], [6.299, 2.579, 18.344], [4.645, 4.364, 23.923], [6.079, 0.863, 22.4], [9.893, 0.867, 23.924], [3.513, 0.804, 20.074], [2.24, 9.615, 21.914], [9.826, 2.209, 15.193], [9.896, 4.366, 23.922], [1.462, 4.377, 20.365], [8.871, 4.295, 19.762], [10.211, 2.618, 22.106], [3.893, 4.361, 16.496], [10.515, 5.509, 13.809], [8.746, 9.614, 23.498], [10.216, 9.619, 22.109], [4.963, 2.614, 22.109], [7.612, 9.764, 19.818], [1.047, 3.058, 18.226], [7.49, 6.116, 21.913], [10.214, 6.116, 22.103], [1.05, 7.956, 20.272], [2.363, 2.896, 16.545], [9.13, 2.529, 17.973], [10.133, 0.63, 18.204], [8.745, 2.616, 23.499], [4.965, 9.613, 22.106], [7.491, 9.61, 21.916], [7.454, 4.368, 23.869], [2.204, 7.864, 23.866], [2.111, 2.46, 19.829], [2.241, 6.112, 21.91], [10.49, 7.796, 17.805], [2.026, 8.398, 17.952], [4.965, 6.113, 22.106], [0.829, 0.869, 22.399], [6.243, 0.853, 20.274], [3.779, 9.925, 17.91], [6.498, 5.762, 18.031], [2.53, 9.479, 19.795], [10.125, 4.586, 17.979], [9.896, 7.864, 23.919], [8.789, 0.943, 19.866], [0.832, 7.865, 22.394], [6.083, 7.863, 22.399], [3.496, 6.113, 23.495], [3.495, 2.615, 23.498], [4.645, 7.863, 23.923], [7.604, 5.958, 19.723], [3.496, 9.612, 23.497], [7.488, 2.614, 21.916], [7.452, 0.864, 23.869], [5.126, 4.31, 18.263], [8.014, 3.239, 10.241], [6.107, 9.835, 9.625], [1.862, 2.537, 14.722], [8.539, 2.632, 16.255], [5.646, 1.623, 15.245], [4.352, 1.712, 16.447], [9.285, 9.271, 18.816], [3.768, 3.395, 12.512], [3.942, 5.652, 15.244], [10.534, 6.902, 16.034], [5.609, 2.246, 13.661], [7.301, 9.874, 16.48], [8.509, 0.596, 16.753], [2.146, 9.801, 16.744], [0.934, 0.75, 20.001], [7.256, 6.104, 15.516], [10.783, 9.651, 16.869], [7.476, 8.185, 16.593], [5.047, 7.83, 18.073], [2.375, 6.145, 14.753], [1.775, 0.984, 17.304], [6.461, 7.903, 11.182], [3.482, 1.722, 11.93]]}, "notes_on_the_results": {"known_limit": "Where our DFT code holds a lanthanide's 4f shell in the core, it uses pslibrary's PAW files with an added f projector. That projector was set by agreement with VASP, so a repeat in VASP isn't wholly independent. "}, "run_times": ["melt and quench of 2 cells with the learned potential PET-MAD, 64 runs (167 atoms): 2,354 to 7,652 s each on 4 vCPUs (AMD EPYC, Intel Xeon).", "r²SCAN relaxation in our DFT code, 128 runs (167 atoms): 115 to 1,089 s each on 16 vCPUs (AMD EPYC, Intel Xeon).", "HSE06 single point in our DFT code, 4 runs (167 atoms): 449 to 905 s each on 16 vCPUs (AMD EPYC, Intel Xeon)."]}